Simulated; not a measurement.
{"formula": "Rb2Pd3US6", "space_group": "Fmmm", "property": "dielectric response", "method": {"name": "r²SCAN+U (U = 1 eV on uranium) finite displacements for the vibrations and the Born charges, by forces and Berry phases, and PBEsol+U (U = 4 eV on uranium) perturbation theory for the electronic permittivity, at 0 K, in its magnetic order", "program": "dft", "known_error": "In our tests on magnetic insulators, nearly all with a U, PBEsol's electronic permittivity on its own structures was typically 17% above the measured one (17 crystals, whose mean errors ran from 5 to 40%), and in CrN, where it stood in as it does here, both permittivities were about 35% above those of one measured film."}, "notes": ["The indices and the reflectance, at normal incidence, hold well below the gap and above the vibrations, and the polarisability is by Clausius and Mossotti's relation. A single permittivity is a mean over directions, and the single index and the reflectance follow from the mean electronic permittivity. The principal indices are listed lowest first, and the birefringence is their spread.", "Tensors have x along a and y in the plane of a and b, and a Born tensor is that of the atom at its site's listed position, with a row for each direction of the field. An element's sites are numbered in the structure's order.", "The listed frequencies are harmonic, at Γ and transverse, with each degenerate set given once. Stability away from Γ wasn't calculated.", "The values leave out spin–orbit coupling.", "The remaining notes are on the crystal's structure and ground state.", "A partly filled 5f shell has several states in r²SCAN, and a calculation can end in one that is up to 0.1 eV per atom above the lowest, with another gap and another ranking of the magnetic orders.", "The ground state's moments on uranium are the spins alone, without the orbital moments that spin–orbit coupling brings. The real moments on uranium, and their order, may be quite different, or they may vanish.", "r²SCAN puts the filled 5f levels of uranium too high and the empty ones too low, so the real gap may be much wider than r²SCAN's.", "r²SCAN can choose the wrong magnetic order, or give one to a crystal that really has none."], "caution": "Some of these results are doubtful; see the notes after them.", "values": {"static_permittivity": 13.6, "electronic_permittivity": 6.74, "ionic_permittivity": 6.89, "refractive_index": 2.6, "principal_refractive_indices": [2.106, 2.798, 2.819], "birefringence": 0.713, "reflectance_below_the_gap": 0.197, "electronic_polarisability_Å3_per_formula_unit": 48.0, "static_permittivity_tensor": [[16.0, 0, 0], [0, 10.1, 0], [0, 0, 14.8]], "electronic_permittivity_tensor": [[7.95, 0, 0], [0, 4.44, 0], [0, 0, 7.83]], "born_charges_e": [{"site": "Rb1", "mean": 1.45, "tensor": [[1.15, 0, 0], [0, 1.98, 0], [0, 0, 1.22]]}, {"site": "Rb2", "mean": 1.5, "tensor": [[1.43, 0, 0], [0, 1.69, 0], [0, 0, 1.38]]}, {"site": "Pd1", "mean": 0.2, "tensor": [[-0.11, 0, 0], [0, 0.22, 0], [0, 0, 0.48]]}, {"site": "Pd2", "mean": 0.18, "tensor": [[0.38, 0, -0.35], [0, 0.19, 0], [-0.34, 0, -0.04]]}, {"site": "U", "mean": 4.94, "tensor": [[7.0, 0, 0], [0, 0.95, 0], [0, 0, 6.86]]}, {"site": "S1", "mean": -1.43, "tensor": [[-1.43, 0, 0], [0, -0.9, -0.08], [0, 0.09, -1.97]]}, {"site": "S2", "mean": -1.39, "tensor": [[-1.84, -0.18, -0.26], [0.05, -0.85, 0.09], [-0.26, -0.05, -1.48]]}], "infrared_active_frequencies_cm-1": [37, 37, 48, 72, 74, 85, 91, 94, 100, 107, 110, 128, 129, 149, 207, 215, 246, 249, 271, 278, 289, 292, 301, 302, 306, 312, 326, 341], "permittivity_that_each_adds": [1.4, 1.14, 1.04, 0.14, 0.0, 0.0, 0.07, 0.38, 1.0, 0.66, 0.03, 0.01, 0.01, 0.0, 0.0, 0.0, 0.39, 0.42, 0.0, 0.0, 0.0, 0.06, 0.06, 0.0, 0.0, 0.01, 0.0, 0.06], "other_optical_frequencies_cm-1": [32, 34, 38, 45, 45, 55, 61, 64, 65, 80, 86, 90, 98, 104, 106, 115, 131, 138, 142, 201, 203, 204, 208, 217, 234, 251, 265, 269, 276, 283, 286, 289, 295, 298, 302, 303, 319, 320, 321, 326, 348], "highest_polar_longitudinal_frequency_cm-1": 348}, "structure": {"cell": {"a": 9.806, "b": 14.679, "c": 16.954}, "sites": [["Rb", "8f", 0.25, 0.25, 0.25], ["Rb", "8h", 0, 0.2022, 0], ["Pd", "8g", 0.3235, 0, 0], ["Pd", "16n", 0.1613, 0, 0.1582], ["U", "8i", 0, 0, 0.3326], ["S", "16m", 0, 0.109, 0.2006], ["S", "32p", 0.1922, 0.1099, 0.3992]], "relaxed_in": "r²SCAN", "starting_structure": "a measured one from the Crystallography Open Database"}, "ground_state": {"method": "r²SCAN", "program": "dft", "energy_above_hull_meV_per_atom": 0, "magnetic_order": "ferromagnetic", "kind_of_order_is_decided_in_this_method": false}, "notes_on_the_results": {"notes": ["In r²SCAN the gap is under 0.3 eV, so the crystal was relaxed again in r²SCAN+U, with a U of 1 eV on uranium. These results are for that crystal, and the structure that is given is the one from which it began. The new cell is 0.3% larger, and its gap on the k-mesh is 0.81 eV.", "Perturbation theory here doesn't take r²SCAN with spin, so the electronic permittivity is PBEsol+U's, on the same structure. HSE06 gave no electronic permittivity. The response to a field didn't converge with the k-points of our usual mesh, and no finer one was run. So PBEsol stood in for HSE06, with a U of 4 eV on uranium. In our tests PBEsol+U's value was 8 to 34% above HSE06's in seven magnets, and 81% in one with a narrow gap, so it doesn't compare well with another crystal's in HSE06.", "Of the 6.89 that the ions add to the mean permittivity, 1.40 comes from the vibration at 37 cm⁻¹ (kinetic energy 92% Rb), 1.14 from that at 37 cm⁻¹ (92% Rb) and 1.04 from that at 48 cm⁻¹ (89% Rb). The polar vibrations' mean frequency, weighted by what each adds and taken over inverse squares, is 52 cm⁻¹.", "The lowest optical vibration's kinetic energy is 52% U, 33% Pd and 14% S, and the highest one's 100% S.", "With so narrow a gap the electronic permittivity can be far off.", "The structure's symmetry forbids piezoelectricity.", "For comparison, the crystal was relaxed again and calculated wholly in PBEsol, with a U of 4 eV on uranium. Against the new cell's, its volume there is 3.4% smaller. Its gap on the k-mesh is then 1.07 eV. That gives a mean electronic permittivity of 6.85 and no firm static one, with the lowest vibration at 32 cm⁻¹. That relaxation, and any run in PBEsol with phonons or Berry phases, count in this record's times, but not in its values.", "The remaining notes are on the crystal's structure and ground state.", "The magnetic order is undecided, since the lowest states are too close to rank with confidence."]}, "run_times": {"this_property": ["r²SCAN+U single point, 4 runs (24 atoms, 16 k-points, spin-polarised): from 87 s to 1.9 min on 4 vCPUs (Intel Xeon), summing to 6.7 min.", "r²SCAN+U single point, 2 runs (24 atoms, spin-polarised): 70 s (128 k-points) and 1.7 min (72 k-points) on 16 vCPUs.", "r²SCAN+U search for the lowest filling of the orbitals, 2 runs (24 atoms, 4 k-points, spin-polarised, light settings): 32 to 40 s each on 4 vCPUs (Intel Xeon).", "r²SCAN+U relaxation (24 atoms, 32 k-points, spin-polarised, 5 steps): 3.5 min on 16 vCPUs (Intel Xeon).", "r²SCAN+U single point with band energies, 3 runs (24 atoms, 72 k-points, spin-polarised): from 61 s (bands at 10 k-points) to 5.0 min (bands at 48 k-points) on 16 vCPUs, summing to 8.4 min.", "r²SCAN+U finite-difference Γ-point phonons with their ground state (24 atoms, 45 k-points, spin-polarised): 81 min on 16 vCPUs (Intel Xeon).", "r²SCAN+U single point with Berry-phase polarisation, 26 runs (24 atoms, 5×5×5 k-mesh, spin-polarised): 3.8 to 35 min each on 16 vCPUs, summing to 7.0 h.", "HSE06 single point (24 atoms, 16 k-points, spin-polarised): 10 min on 16 vCPUs (Intel Xeon).", "HSE06 DFPT permittivity and Born charges with their ground state (24 atoms, 16 k-points, spin-polarised): 2.1 h on 32 vCPUs (Intel Xeon).", "PBEsol+U single point, 6 runs (24 atoms, 16 k-points, spin-polarised): from 41 s (light settings) to 80 s on 4 vCPUs (Intel Xeon), summing to 6.1 min.", "PBEsol+U single point, 2 runs (24 atoms, 72 k-points, spin-polarised): 61 to 78 s each on 16 vCPUs (Intel Xeon).", "PBEsol+U search for the lowest filling of the orbitals, 3 runs (24 atoms, 4 k-points, spin-polarised, light settings): 30 s to 2.6 min each on 4 vCPUs (Intel Xeon), summing to 3.8 min.", "PBEsol+U single point with band energies, 6 runs (24 atoms, 72 k-points, spin-polarised): from 31 s (bands at 13 k-points) to 2.3 min (bands at 49 k-points) on 16 vCPUs, summing to 6.5 min.", "PBEsol+U DFPT permittivity and Born charges with their ground state (24 atoms, 45 k-points, 192-point k-mesh for the field's response in a reduced basis, spin-polarised): 7.8 min on 32 vCPUs (AMD EPYC).", "PBEsol+U relaxation (24 atoms, 16 k-points, spin-polarised, 9 steps): 3.4 min on 16 vCPUs (Intel Xeon).", "PBEsol+U DFPT Γ-point phonons, permittivity and Born charges with their ground state (24 atoms, 45 k-points, 192-point k-mesh for the field's response in a reduced basis, spin-polarised): 95 min on 32 vCPUs (Intel Xeon).", "PBEsol+U DFPT Γ-point phonons with their ground state, unfinished (24 atoms, 189 k-points, spin-polarised): 5.0 h on 32 vCPUs (Intel Xeon).", "Together these used 425 vCPU-hours."]}}